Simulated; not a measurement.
{"formula": "BaRuO3", "space_group": "R-3m", "property": "relaxed structure and ground state", "method": {"name": "r²SCAN", "program": "dft", "in_general": "The crystal is relaxed with density functional theory in a plane-wave PAW code, using r²SCAN, a meta-GGA functional, with spin. DFT starts from a learned potential's guess (PET-MAD or PET-OMat) where that lies near the starting structure, and from the starting structure too where the guess goes far. A few collinear magnetic orders are tried wherever a moment survives, and the relaxation keeps the starting symmetry unless such an order lowers it. All this is at 0 K, for perfectly ordered crystals, without zero-point energy, spin–orbit coupling, a Hubbard U or long-range dispersion forces.", "caveats": ["The ground state's runs didn't search the filling of the open d or f shell, so a state of lower energy, perhaps with a gap, may have been missed."]}, "structure": {"cell": {"a": 5.771, "c": 21.549}, "sites": [["Ba", "3a", 0, 0, 0], ["Ba", "6c", 0, 0, 0.218], ["Ru", "3b", 0, 0, 0.5], ["Ru", "6c", 0, 0, 0.3832], ["O", "9e", 0.5, 0, 0], ["O", "18h", 0.1563, 0.8437, 0.5584]], "relaxed_in": "r²SCAN", "starting_structure": "a calculated one from the Materials Project", "before_relaxation": {"space_group": "R-3m", "cell": {"a": 5.795, "c": 21.589}, "sites": [["Ba", "3a", 0, 0, 0], ["Ba", "6c", 0, 0, 0.2179], ["Ru", "3b", 0, 0, 0.5], ["Ru", "6c", 0, 0, 0.3831], ["O", "9e", 0.5, 0, 0], ["O", "18h", 0.156, 0.844, 0.5585]]}}, "values": {"volume_Å3_per_atom": 13.81, "density_g_per_cm3": 6.89, "formation_energy_eV_per_atom": -2.043, "cohesive_energy_eV_per_atom": 5.41, "band_gap_eV": 0.0, "magnetic_order": "ferrimagnetic", "net_spin_moment_μB_per_formula_unit": 0.67, "largest_atomic_spin_moment_μB": 0.87}, "notes_on_the_results": {"notes": ["Relaxed BaRuO₃: space group R-3m, 15 atoms in the primitive cell, 13.81 Å³ per atom, 6.89 g/cm³", "Neighbours: Ba1 has 12 O (6 at 2.89 and 6 at 2.93 Å) [BaO₁₂ cuboctahedron]. Ba2 has 12 O (6 at 2.89, 3 at 2.95 and 3 at 2.99 Å) [BaO₁₂ anticuboctahedron]. Ru1 has 6 O at 2.01 Å and 2 Ru at 2.52 Å [RuO₆ octahedron, angles 85 to 95°]. Ru2 has 6 O (3 at 1.98 and 3 at 2.01 Å) and 1 Ru at 2.52 Å [RuO₆ octahedron, angles 85 to 93°]. O1 has 2 Ru at 1.98 Å (180° apart) and 4 Ba (2 at 2.89 and 2 at 2.99 Å). O2 has 2 Ru at 2.01 Å (78° apart) and 4 Ba (2 at 2.89, 1 at 2.93 and 1 at 2.95 Å). The shortest Ba–Ru distance is 3.50 Å and Ba–Ba 4.00 Å.", "Formation energy: −2.043 eV per atom, from bcc Ba (space group Im-3m), hcp Ru (space group P6_3/mmc) and O₂ molecules.", "Magnetism: undecided, since the states that were compared may fill their orbitals differently. The results here are for the one that ends lowest, which is ferrimagnetic, with a net moment of 0.67 μB per formula unit (μ₀M = 0.113 T). Spins are opposed in all of the Ru1–Ru2 pairs at 2.52 Å. The pairs that O bridges at over 140° are Ru–O–Ru at 3.97 Å (180°), all parallel. The moments within atomic spheres, whose radii are about 0.4 of each atom's shortest bond and so grow with it, are Ru1 −0.67; Ru2 0.87; O1 0.21; O2 0.02 and −0.07 μB.", "This is the lowest state found from 22 collinear starts. On one structure close to the final one, rougher runs with fewer k-points give the states these energies in meV per Ru, by the share of pairs that are opposed: this order (all of Ru1–Ru2 at 2.52 Å, none of Ru2–Ru2 at 3.94 Å and none at 3.98 Å), −28; half of Ru1–Ru2 at 2.52 Å, all of Ru2–Ru2 at 3.94 Å and all at 3.98 Å, −3.0; parallel, 0. With each relaxed and with the full k-points, this state lies 22 meV per Ru below parallel spins. The list leaves out further states, from +10.3 up.", "The starting symmetry leaves electrons in a partly filled degenerate level, so strains that split it were tried too, and led to this state. Parallel spins weren't found with it split alike, so the difference between the two isn't a coupling of spins alone, and isn't counted as one.", "That distortion strains the crystal by up to 0.5% and shifts atoms by up to 0.03 Å, which is averaged out in the structure above. Before that averaging, Ru1 has 6 O (2 at 1.97 and 4 at 2.02 Å).", "Band gap (r²SCAN): none, so it is a metal. Its electrons could fill whole bands, but these overlap the next by at least 0.83 eV. The density of states at the Fermi level, averaged over about 0.1 eV, is 0.19 per eV per atom. Its spin polarisation is 93%, in favour of the minority spin. It is a half-metal: the majority spin has a gap of 0.31 eV, with the Fermi level 0.13 eV above the gap's lower edge. But the average reaches an edge of that gap, so the polarisation isn't a half-metal's 100% in the other spin, and the crystal may only be near one."]}, "run_times": {"this_calculation": ["r²SCAN single point, 21 runs: from 10 s (15 atoms, 100 k-points, spin-polarised, light settings) to 69 s (15 atoms, 500 k-points, spin-polarised) on 4 vCPUs, summing to 9.4 min.", "r²SCAN single point, 8 runs (spin-polarised, light settings): from 7 s (15 atoms, 108 k-points) to 32 s (60 atoms, 64 k-points) on 16 vCPUs, summing to 1.8 min.", "r²SCAN relaxation, 2 runs (15 atoms, spin-polarised): 27 s (196 k-points, 6 steps) and 2.5 min (96 k-points, 15 steps) on 4 vCPUs (AMD EPYC 9R45).", "r²SCAN relaxation, 4 runs (spin-polarised): from 4 s (15 atoms, 486 k-points, 2 steps) to 5 s (30 atoms, 108 k-points, 6 steps) on one H100 GPU, summing to 20 s.", "r²SCAN relaxation, 2 runs (15 atoms, spin-polarised): 18 s (108 k-points, 6 steps) and 26 s (196 k-points, 5 steps) on 16 vCPUs (AMD EPYC).", "r²SCAN single point (30 atoms, 50 k-points, spin-polarised, light settings): 25 s on 4 vCPUs (AMD EPYC 9R45).", "r²SCAN single point with band energies, 2 runs (15 atoms, 486 k-points, spin-polarised): 28 s (bands at 300 k-points) and 36 s (bands at 42 k-points) on 16 vCPUs.", "Together these used 1.8 vCPU-hours and 20 s of an H100."]}}